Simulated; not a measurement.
{"what": "The passage of one O atom through monolayer h-BN with a 21.8° tilt boundary of pentagons and heptagons, with N–N bonds.", "series": ["Non-metal atoms through monolayer h-BN with a 21.8° tilt boundary of pentagons and heptagons, with N–N bonds (the atom changes)", "O atoms through openings in monolayer h-BN (the opening changes)"], "method": "Plane-wave PAW DFT in VASP 6.6.1, with Gaussian smearing of 0.01 eV, and a correction of the energy for the cell's dipole. Structures, and every value that names no other method, are from r²SCAN+rVV10 on Γ alone, at its own lattice constant. Structures, paths and vibrations are on quicker settings (450 eV, coarser grids and softer datasets), and the values under energies are single points at 500 eV. At each minimum and top the next lower total moment was tried too. So was the next higher, if the free guest and the empty sheet have that much, if moments were opposed, or if the gap for turning a spin was under 1.2 eV. Where a low-lying state had two or more unpaired electrons on separate atoms, one start with those opposed was tried as well. The values of HSE06+D3(BJ), rev-vdW-DF2, RPBE+D3(0) are single points at those structures, from r²SCAN+rVV10's lowest spin state and any of another total within 0.4 eV, and not their own minima or saddles. D3 is added by the library dftd3, with no three-body term. The periodic cell is neutral, with one guest, and the sheet free-standing, with no substrate or field. Spin is collinear, with no spin–orbit coupling. Energies are static, with no zero-point or thermal terms, except where they say so.", "search": "The learned potential PET-MAD-S 1.6 proposed the structures: it dropped the atom on up to ten spots of each face (or of one, where they're alike) and put it at 16 random places in the sheet, all within 2.3 Å of the defect's middle, and relaxed 6 ways through, of which 1 had its minima relaxed in DFT. The minima and tops given here were then relaxed in r²SCAN+rVV10, with every atom free and the cell fixed, by our own optimiser. A hop's images were roughly relaxed across it, each with a spring to its proposed place, and its saddle was then converged with no spring. A saddle's order was tested only in the guest's own vibrations. The atom was also dropped into the widest channel in r²SCAN+rVV10 itself, and straight over the potential's best landing if that lay within the sheet and no other drop had reached it. The path is the lowest over all those hops, which may be joined through copies by symmetry. Hops that looked far lower than the highest weren't climbed. No path was tried on which the atom stays behind in place of one of the sheet's, or carries one away, so a lower route may exist.", "lab_check": "This kind missed its only measured barrier: r²SCAN+rVV10 gives 4.2 eV for H through flat graphene, four times the 1.0 eV that one lab infers for it (Sun et al., arXiv:1912.09220), perhaps of another process. H's binding to graphene is within 3% of a value inferred from its lifetime on graphite, and Si's bond in graphene's vacancy within 4% of its imaged length. Six of seven observed sites or moments are right. The exception is H on h-BN, which is seen on B in a thin film, and here rests unbonded. Nothing is checked for the chalcogenides, or for a barrier at a defect.", "known_errors": "The search can miss a lower path or minimum. Two random cases that were searched again, harder and from another seed, gave the same within 1 meV, which is too few to say how often. The cell's size is still untested for atoms. The other functionals are at the main one's lattice constant, so part of their spread is strain. In graphene and h-BN, RPBE gains about 0.8 eV for each Å by which the sheet's bonds lengthen in all, which can be most of a low barrier, and rev-vdW-DF2 a third of that. ", "definitions": "A minimum counts if the guest has pulled none of the sheet's atoms from its place and lies within 3.1 Å of the defect's axis, or else only where no other was found. A landing is the lowest such one that an atom dropped from that side relaxed into, which can lie within the sheet, or any lower one on the paths at over 0.5 Å from the middle on that side, if the way from there has the same top. A barrier is the path's top over that landing, so it leaves out the energy to get away again afterwards. The binding energy is the free atom's and the empty sheet's, less that of the deepest minimum that counts, which needn't lie on the path. A height is over the sheet's middle plane, as that lies about the atom. ", "empty_sheet": {"cell": "B48N48", "lattice_constant_A": 2.498, "faces_are_alike": false, "widest_straight_channel_radius_to_the_nuclei_A": 1.57, "buckling_A": 2.19, "cell_moment_muB": 0, "gap_between_the_cells_levels_at_Γ_eV": {"r²SCAN+rVV10": 3.36, "HSE06+D3(BJ)": 4.17}, "about": "The cell holds two opposed boundaries, 9.7 Å apart. Its sides were relaxed beforehand in another program (our DFT code), and scaled to this lattice constant. The second boundary has the other element's like bonds, and the gap can be its."}, "free_atom_moment_muB": {"r²SCAN+rVV10": 2.0, "HSE06+D3(BJ)": 2.0, "rev-vdW-DF2": 2.0, "RPBE+D3(0)": 2.0}, "outcome": "There is no barrier to give, as no path gave a reliable top. The roughly relaxed images of a path with no reliable top rise to about 1.0 eV over the upper landing, in r²SCAN+rVV10 on the quicker settings, though they may have skipped a higher point, or lie over a lower way.", "energies": {"binding_energy_eV": {"r²SCAN+rVV10": 2.5, "HSE06+D3(BJ)": 2.34, "rev-vdW-DF2": 2.87, "RPBE+D3(0)": 2.52}, "deepest_minimum_over_half_a_molecule_of_O₂_eV": {"r²SCAN+rVV10": 0.3, "HSE06+D3(BJ)": 0.34, "rev-vdW-DF2": 0.2, "RPBE+D3(0)": 0.36}, "deepest_minimum_over_an_adatom_on_the_perfect_sheet_eV": {"r²SCAN+rVV10": -0.95, "HSE06+D3(BJ)": -0.95, "rev-vdW-DF2": -0.93, "RPBE+D3(0)": -0.92}}, "agreement": {"binding_energy": "The 4 functionals span 0.53 eV (21% of r²SCAN+rVV10's value), and agree on the sign."}, "landing_from_above": {"height_A": 1.38, "nearest_neighbours_A": {"B": [1.48], "N": [1.51]}, "moment_in_the_guest's_paw_sphere_muB": 0.0, "guest_bader_charge_e": -0.87, "largest_move_of_a_sheet_atom_A": 0.45, "cell_moment_muB": 0, "gap_between_the_cells_levels_at_Γ_eV": {"r²SCAN+rVV10": 3.48, "HSE06+D3(BJ)": 4.29}}, "landing_from_below": {"height_A": -1.16, "nearest_neighbours_A": {"B": [1.39], "N": [1.44]}, "moment_in_the_guest's_paw_sphere_muB": 0.0, "guest_bader_charge_e": -0.99, "largest_move_of_a_sheet_atom_A": 0.92, "sheet_bonds_opened": ["B–N from 1.48 to 2.25 Å"], "cell_moment_muB": 0, "gap_between_the_cells_levels_at_Γ_eV": {"r²SCAN+rVV10": 3.41, "HSE06+D3(BJ)": 4.22}}, "path": {"about": "From above to below, in r²SCAN+rVV10 on the quicker settings. Energies count from the landing from above, and the images' include the smearing's entropy. Images are only roughly relaxed, on springs, and can lie a few per cent over a saddle. Of two humps in a hop that mirror each other only one was climbed.", "steps": [{"minimum_eV": 0.0, "height_A": 1.38, "nearest_neighbours_A": {"B": [1.48], "N": [1.51]}}, {"hop": "it gave no reliable top"}, {"minimum_eV": 0.34, "height_A": 1.3, "nearest_neighbours_A": {"B": [1.39], "N": [1.45]}}, {"hop": "climbed", "top_eV": 0.98, "images_height_A": [1.3, 1.32, 1.22, 1.23, 1.08, 1.06], "images_eV": [0.34, 0.51, 0.98, 0.52, 0.25, 0.11], "images_cell_moment_muB": [0.0, 0.0, 0.0, 0.0, 0.0, 0.0]}, {"minimum_eV": 0.11, "height_A": 1.06, "nearest_neighbours_A": {"B": [1.38], "N": [1.42]}}, {"hop": "climbed", "top_eV": 1.0, "images_height_A": [1.06, 0.88, 0.54, -0.05, -0.39, -0.85, -1.16], "images_eV": [0.11, 0.23, 0.59, 1.0, 0.81, 0.08, -0.27], "images_cell_moment_muB": [0.0, 0.0, 0.0, 0.0, 0.0, 0.0, 0.0]}, {"minimum_eV": -0.27, "height_A": -1.16, "nearest_neighbours_A": {"B": [1.39], "N": [1.44]}}], "crosses_this_far_from_the_axis_A": 0.9}, "structures": {"about": "Cartesian positions in Å, from r²SCAN+rVV10, of the guest and then of 30 of the sheet's atoms about its way.", "cell": [[13.247, 0.0, 0.0], [0.0, 19.329, 0.0], [0.0, 0.0, 14.0]], "empty": ["N -3.32 2.40 -0.70", "B -2.83 1.11 -0.95", "B -5.09 0.00 -0.81", "N -1.46 0.72 -0.90", "N 0.97 1.36 -0.64", "B -0.44 1.68 -0.65", "B -0.01 4.13 -0.19", "N -0.94 3.06 -0.45", "B -2.35 3.40 -0.41", "N 1.41 3.85 -0.25", "B 1.87 2.52 -0.55", "B 3.79 -1.11 -0.94", "B -2.35 -3.40 -0.41", "N -2.83 -4.72 -0.07", "B -4.75 -2.52 -0.54", "N 3.30 2.40 -0.70", "N -0.94 -3.06 -0.45", "N 2.93 0.00 -1.08", "B 3.79 1.11 -0.95", "B -0.01 -4.13 -0.19", "N -1.46 -0.72 -0.90", "B -0.44 -1.68 -0.65", "N 0.97 -1.36 -0.64", "B 1.53 0.00 -0.81", "N 1.41 -3.85 -0.25", "B 1.87 -2.52 -0.54", "N 3.30 -2.40 -0.70", "N -3.32 -2.40 -0.70", "B -2.83 -1.11 -0.95", "N -3.70 0.00 -1.08"], "landing_from_above": ["O -1.13 -0.79 0.74", "N -3.34 2.43 -0.92", "B -2.86 1.13 -1.10", "B -5.11 0.01 -0.83", "N -1.47 0.76 -1.06", "N 0.95 1.35 -0.63", "B -0.44 1.71 -0.74", "B -0.01 4.14 -0.27", "N -0.94 3.08 -0.58", "B -2.36 3.43 -0.58", "N 1.40 3.85 -0.28", "B 1.87 2.51 -0.54", "B 3.79 -1.12 -0.96", "B -2.32 -3.37 -0.20", "N -2.82 -4.70 0.05", "B -4.75 -2.50 -0.41", "N 3.29 2.38 -0.68", "N -0.92 -3.06 -0.25", "N 2.92 -0.01 -1.08", "B 3.78 1.09 -0.93", "B 0.00 -4.14 -0.10", "N -1.47 -0.61 -0.72", "B -0.41 -1.65 -0.20", "N 1.00 -1.37 -0.53", "B 1.54 -0.02 -0.75", "N 1.42 -3.87 -0.20", "B 1.89 -2.53 -0.51", "N 3.31 -2.42 -0.73", "N -3.31 -2.34 -0.47", "B -2.88 -1.07 -0.81", "N -3.71 0.00 -1.13"], "landing_from_below": ["O 0.98 -0.59 -2.25", "N -3.31 2.41 -0.71", "B -2.81 1.11 -0.94", "B -5.08 0.00 -0.65", "N -1.43 0.72 -1.04", "N 1.01 1.58 -1.06", "B -0.43 1.77 -0.94", "B 0.00 4.20 -0.31", "N -0.93 3.13 -0.63", "B -2.34 3.44 -0.49", "N 1.42 3.95 -0.32", "B 1.91 2.65 -0.65", "B 3.77 -1.11 -1.05", "B -2.38 -3.44 -0.39", "N -2.85 -4.74 -0.02", "B -4.76 -2.51 -0.42", "N 3.32 2.42 -0.56", "N -0.98 -3.15 -0.58", "N 2.94 0.04 -1.05", "B 3.80 1.11 -0.71", "B -0.02 -4.21 -0.39", "N -1.44 -0.74 -0.97", "B -0.51 -1.84 -1.00", "N 0.84 -1.78 -1.45", "B 1.61 0.33 -1.44", "N 1.40 -3.97 -0.57", "B 1.88 -2.71 -1.09", "N 3.31 -2.46 -1.10", "N -3.33 -2.39 -0.58", "B -2.82 -1.11 -0.84", "N -3.69 0.00 -0.92"]}, "run_times": ["r²SCAN+rVV10 relaxations of the perfect sheet's unit in VASP, at eight lattice constants (2 atoms): 412 s on 8 vCPUs (AMD EPYC).", "r²SCAN+rVV10 relaxation in VASP, with any trials of other spin states, 15 runs (96 to 97 atoms): 945 to 18,450 s each on 16 vCPUs (AMD EPYC, Intel Xeon).", "a search for resting places and paths, by the learned potential PET-MAD-S 1.6 (97 atoms): 1,812 s on 8 vCPUs (AMD EPYC).", "r²SCAN+rVV10 relaxation of one image across its path, in VASP, 24 runs (97 atoms): 906 to 7,695 s each on 16 vCPUs (AMD EPYC, Intel Xeon).", "r²SCAN+rVV10 search for a saddle in VASP, which didn't settle, 3 runs (97 atoms): 21,486 to 25,593 s each on 16 vCPUs (AMD EPYC).", "r²SCAN+rVV10 search for a saddle in VASP, with the guest's vibrations and any trials of other spin states there, 2 runs (97 atoms): 2,442 to 4,334 s each on 16 vCPUs (AMD EPYC).", "r²SCAN+rVV10 search for the lowest crossing of two spin states, in VASP, 2 runs (97 atoms): 4,375 to 18,266 s each on 16 vCPUs (AMD EPYC, Intel Xeon).", "single points in VASP, with any trials of other spin states, by r²SCAN+rVV10, rev-vdW-DF2, RPBE+D3(0), 3 runs (96 to 97 atoms): 620 to 3,450 s each on 16 vCPUs (AMD EPYC, Intel Xeon).", "single points in VASP, with any trials of other spin states, by r²SCAN+rVV10, HSE06+D3(BJ), 3 runs (96 to 97 atoms): 684 to 2,981 s each on 32 vCPUs (AMD EPYC).", "single points in VASP, with any trials of other spin states, by r²SCAN+rVV10, rev-vdW-DF2, RPBE+D3(0), 2 runs (1 to 2 atoms): 424 to 483 s each on 8 vCPUs (AMD EPYC).", "single points in VASP, with any trials of other spin states, by r²SCAN+rVV10, HSE06+D3(BJ), 2 runs (1 to 2 atoms): 280 to 328 s each on 8 vCPUs (AMD EPYC).", "single points in VASP, with any trials of other spin states, by r²SCAN+rVV10 (1 atoms): 135 s on 8 vCPUs (AMD EPYC).", "r²SCAN+rVV10 relaxation in VASP, with any trials of other spin states (2 atoms): 500 s on 8 vCPUs (AMD EPYC)."]}